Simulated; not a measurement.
{"formula": "Pb2ScPaS6", "space_group": "R3", "property": "Bader charges", "method": {"name": "r²SCAN+rVV10, with Bader's analysis of the density", "program": "our DFT code", "known_error": "In our tests on over 100 crystals, our DFT code's and VASP's mean charges of an element differed by 0.01 e in the median, and by about 0.3 e at most, in perchlorates, where our DFT code's match a calculation with all the electrons."}, "notes": ["A Bader charge is not an oxidation state: in a salt it's usually smaller, and in an alloy it also counts how the atoms share the space.", "Our own script averages the atoms' charges, and gives any maximum of the density on a bond between two like atoms of a non-metal or metalloid to those atoms.", "The values leave out spin–orbit coupling.", "The remaining notes are on the crystal's structure and ground state.", "Few compounds of Pa have been made, so a missing competing phase is likelier than usual.", "Without spin–orbit coupling, the gap in r²SCAN+rVV10 of a compound of Pb, Bi or Po can be far wider than the real one, as it is in PbTe and Bi₂Te₃.", "With spin–orbit coupling a gap in r²SCAN+rVV10 is usually too narrow, so it needn't be nearer the real one than the gap without."], "structure": {"cell": {"a": 7.06, "c": 17.6}, "sites": [["Pb", "3a", 0, 0, 0], ["Pb", "3a", 0, 0, 0.4978], ["Sc", "3a", 0, 0, 0.2119], ["Pa", "3a", 0, 0, 0.7106], ["S", "9b", 0.0735, 0.3405, 0.2864], ["S", "9b", 0.079, 0.7311, 0.7887]], "relaxed_in": "r²SCAN+rVV10", "starting_structure": "a calculated one from the Alexandria database"}, "values": {"mean_charges_e": {"Pb": 1.14, "Sc": 1.89, "Pa": 2.35, "S": -1.09}, "mean_basin_volumes_Å3": {"Pb": 25.5, "Sc": 10.2, "Pa": 18.6, "S": 28.9}}, "ground_state": {"method": "r²SCAN+rVV10", "program": "our DFT code", "energy_above_hull_meV_per_atom": 36, "magnetic_order": "none"}, "run_times": {"this_property": ["Our DFT code, r²SCAN+rVV10 single point with Bader charges (10 atoms, 162 k-points): 69 s on 4 vCPUs (Intel Xeon)."]}}